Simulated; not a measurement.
{"formula": "Lu2Fe17", "space_group": "P6_3/mmc", "property": "magnetic ground state among collinear orders", "method": {"name": "r²SCAN", "program": "dft", "known_error": "On metals of V to Ni other than oxides and halides in our tests, it told rightly whether a magnet has a net moment or is an antiferromagnet in 82 of 96, made strong magnets' net moments 14% too large on average, and gave moments to 13 of 22 that have no magnetic order. Its competing phases and elements may have used any of our builds. Put on one zero, their energies agreed within 0.13 meV per atom in nine of ten, but about one magnetic run in fifty ended in another state."}, "notes": ["The moments are spins alone, and a site's is that within a sphere whose radius is about 0.4 of its atom's shortest bond.", "A label such as Lu1 counts that element's sites, in the structure's order.", "Moments that are too large can reverse the polarisation's sign, as they do in iron.", "r²SCAN puts the magnetic metals Cr, Fe and Co too low in energy beside many of their compounds, so one that has been made can seem unstable, most of all where that element is among its competing phases.", "In our tests r²SCAN made most magnetic metals' net moments too large, a few by over half. A weak moment can be several times too large, and even a large one may not be real."], "caution": "Some of these results are doubtful; see the notes after them.", "values": {"magnetic_order": "ferromagnetic", "kind_of_order_is_decided_in_this_method": true, "net_moment_μB_per_formula_unit": 42.83, "magnetisation_T": 1.95, "site_moments_μB": {"Lu1": -0.34, "Lu2": -0.33, "Fe1": 2.87, "Fe2": 2.58, "Fe3": 2.77, "Fe4": 2.78}, "spin_polarisation_at_fermi_level_percent": -47, "list_of_orders": [{"order": "parallel spins", "energy_meV_per_magnetic_atom": 0}, {"order": "spins opposed in none of the Fe2–Fe3 pairs at 2.44 Å, none of the Fe2–Fe4 pairs at 2.46 Å, none of the Fe3–Fe4 pairs at 2.55 Å and all of the Fe1–Fe2 pairs at 2.60 Å", "energy_meV_per_magnetic_atom": 162}, {"order": "spins opposed in half of the Fe2–Fe3 pairs at 2.44 Å, half of the Fe2–Fe4 pairs at 2.46 Å, none of the Fe3–Fe4 pairs at 2.55 Å and half of the Fe1–Fe2 pairs at 2.60 Å", "energy_meV_per_magnetic_atom": 220}]}, "measured": ["Measured: saturation magnetisation 1.6 T (Th2Ni17 type, 4.2 K).", "Measured: saturation moment per atom 1.83 μB.", "Measured: saturation moment per atom 1.78 μB."], "structure": {"cell": {"a": 8.488, "c": 8.204}, "sites": [["Lu", "2b", 0, 0, 0.25], ["Lu", "2c", "1/3", "2/3", 0.25], ["Fe", "4f", "1/3", "2/3", 0.6053], ["Fe", "6g", 0.5, 0, 0], ["Fe", "12j", 0.3709, 0.0425, 0.25], ["Fe", "12k", 0.1655, 0.331, 0.0207]], "relaxed_in": "r²SCAN", "starting_structure": "a calculated one from the Materials Project"}, "ground_state": {"method": "r²SCAN", "program": "dft", "energy_above_hull_meV_per_atom": 29}, "notes_on_the_results": {"notes": ["By their coarse meshes of k-points, the list's energies can be several meV off.", "The polarisation is averaged over about 0.1 eV, and is negative since it favours the minority spin.", "The opposed moments on Lu are too small to count in the order's name, and over 0.5 μB they would make it ferrimagnetic.", "This is the lowest state found from 14 collinear starts. The list's distances and energies, per Fe, are from rougher runs with fewer k-points, on the structure relaxed from parallel spins. With the two compared states relaxed and with the full k-points, the best other state lies 149 meV per Fe higher. The list leaves out further states, from +252 up."]}}